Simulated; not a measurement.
{"formula": "AgInGeS3", "space_group": "Cmcm", "property": "effective masses", "method": {"name": "r²SCAN without spin–orbit coupling or phonons, as the bare bands' conductivity masses, averaged over each edge's carriers at 300 K", "program": "The DFT code and BoltzTraP2 26.3.1", "known_error": "In our tests against HSE06 with spin–orbit coupling, r²SCAN's mean masses were 8% off for the electrons of 12 semiconductors and 13% off for the holes of nine, which were mostly too light."}, "notes": ["A carrier's mass is the harmonic mean over directions.", "The distance to the next band is the least at one k-point, among the states within 0.1 eV of the edge.", "Coordinates of k are in the reciprocal axes of the conventional cell.", "The remaining notes are on the crystal's structure and ground state.", "r²SCAN puts Cu's and Ag's filled d levels too high, so such a compound's gap is typically 0.6 to 1.1 eV too narrow, and can close."], "caution": "Some of these results are doubtful; see the notes after them.", "structure": {"cell": {"a": 3.696, "b": 13.785, "c": 10.234}, "sites": [["Ag", "4c", 0, 0.3324, 0.25], ["In", "4a", 0, 0, 0], ["Ge", "4c", 0, 0.6694, 0.25], ["S", "4c", 0, 0.0527, 0.25], ["S", "8f", 0, 0.3693, 0.0187]], "relaxed_in": "r²SCAN", "starting_structure": "a calculated one from the Open Quantum Materials Database"}, "values": {"electron_mass_mₑ": 0.46, "electron_masses_by_direction_mₑ": {"along a": 0.22, "along c": 0.77, "along b": 1.4}, "electron_density_of_states_mass_mₑ": 1.0, "effective_density_of_conduction_states_at_300_K_per_cm3": 2.7e+19, "conduction_bottom_at": "Γ", "distance_to_the_next_conduction_band_eV": 0.11, "hole_mass_mₑ": 0.61, "hole_masses_by_direction_mₑ": {"along b": 0.44, "along c": 0.49, "along a": 1.6}, "hole_density_of_states_mass_mₑ": 1.3, "effective_density_of_valence_states_at_300_K_per_cm3": 3.6e+19, "valence_top_at": "near k = (0.02, 0, 0.25)", "distance_to_the_next_valence_band_eV": 0.15}, "ground_state": {"method": "r²SCAN", "program": "dft", "energy_above_hull_meV_per_atom": 97, "magnetic_order": "none"}, "notes_on_the_results": {"notes": ["HSE06 puts the conduction bottom near k = (0, 0.67, 0), so the electrons' masses may differ from these.", "HSE06 puts the valence top near k = (0, 0, 0.33), so the holes' masses may differ from these."]}, "run_times": {"this_property": ["r²SCAN single point with band energies, 2 runs (12 atoms, 48 k-points): 10 s (bands at 1 k-point) and 14 s (bands at 48 k-points) on 4 vCPUs.", "r²SCAN single point with band energies, 5 runs (12 atoms, 48 k-points): from 8 s (bands at 194 k-points) to 18 s (bands at 320 k-points) on 16 vCPUs (AMD EPYC), summing to 62 s.", "BoltzTraP2, band interpolation and Boltzmann transport (12 atoms, 6 bands, 718 irreducible k-points): 16 s on 4 vCPUs (AMD EPYC).", "Together these used 19 vCPU-minutes."]}}